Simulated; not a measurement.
{"formula": "Ti2WSn", "space_group": "P4/mmm", "property": "electric field gradients and quadrupole couplings", "method": {"name": "r²SCAN", "program": "dft", "known_error": "In our tests on 74 crystals, 83 quadrupole couplings of various elements lay typically 10% from the measured ones, and within 25% four times in five, though small ones can be far off."}, "notes": ["The gradients are for atoms at rest. Vzz is the tensor's principal value of largest size. A coupling is the size of eQVzz/h, for the isotope's tabulated quadrupole moment Q (Stone, IAEA, INDC(NDS)-0833, 2021).", "Spin–orbit coupling is left out, which can move the gradients at and beside W and Sn. In our tests it moved some heavy elements' by next to nothing, and Bi's in Bi₂Se₃ by over half.", "We haven't compared a gradient at W with measurement, so the known error doesn't cover it."], "caution": "Some of these results are doubtful; see the notes after them.", "structure": {"cell": {"a": 3.356, "c": 6.117}, "sites": [["Ti", "2g", 0, 0, 0.2295], ["W", "1c", 0.5, 0.5, 0], ["Sn", "1d", 0.5, 0.5, 0.5]], "relaxed_in": "r²SCAN", "starting_structure": "a calculated one from the Alexandria database"}, "values": {"sites": {"Ti": {"Vzz_1e21_V_per_m2": -1.06, "asymmetry": 0.0, "Vzz_axis": "along c (towards a neighbouring Ti)", "isotope": "49Ti", "quadrupole_coupling_size_MHz": 6.31, "highest_NQR_line_MHz": 1.35}, "W": {"Vzz_1e21_V_per_m2": 23.7, "asymmetry": 0.0}, "Sn": {"Vzz_1e21_V_per_m2": -6.33, "asymmetry": 0.0}}}, "ground_state": {"method": "r²SCAN", "program": "dft", "energy_above_hull_meV_per_atom": 43, "magnetic_order": "none"}, "notes_on_the_results": {"notes": ["At W and Sn, a coarser mesh of k-points may change the gradient by up to a quarter, or by 0.04 × 10²¹ V/m² where it is small."]}, "run_times": {"this_property": ["r²SCAN single point with electric field gradients (4 atoms, 14,872 k-points): 14 s on 16 vCPUs (AMD EPYC).", "r²SCAN single point with electric field gradients (4 atoms, 5,776 k-points): 21 s on 4 vCPUs (AMD EPYC).", "Together these used 5.1 vCPU-minutes."]}}